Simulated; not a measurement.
{"formula": "K2Re3C2N2Se5", "space_group": "P2_1/c", "property": "orbital make-up of the electronic states", "method": {"name": "r²SCAN, with Löwdin's projections of the states", "program": "our DFT code", "known_error": "In our tests on 61 crystals, our DFT code and VASP agreed within 0.05 eV on a centre and 1 point on a share nine times in ten, but another choice of orbitals often changes a share by 10 to 60% of itself, and typically moves a centre by 0.1 eV, or by 0.3 for an early metal's d and 0.7 for a metal's p."}, "notes": ["Our DFT code projects the states on free atoms' orbitals, made orthogonal by Löwdin's method, and our own script averages over energy, so counts and shares are approximate.", "A shell's centre is the mean energy of the middle 80% of its filled states, over all its element's atoms, and its marks are the means around their 10% and 90% points. Its count includes its share of the bonds, so a formally empty shell has one too.", "What a shell has below the lowest energy that is counted, as in the 2s bands of N, O and F, is left out, so its count can be short.", "Energies are from the valence-band top, and states are counted down to −12 eV, or −17 for K 3p. A shell may have gaps between its marks, so its centre is a mean and needn't be a level. Weight in a distant band can pull a mark far out, and the centre too.", "The shares of the highest filled and the lowest empty state are means over any states that are degenerate with them. Those within 0.3 eV can differ, since a flatter band nearby can outweigh that state.", "The rest of the states lies in shells that aren't named, such as most elements' outer s, or in no orbital, as between the atoms. Most metals' empty p shells aren't projected on, so their neighbours' counts and shares take in part of that weight.", "These states are calculated without spin–orbit coupling, which would split Re 5d and Se 4p.", "The remaining notes are on the crystal's structure and ground state.", "The gap in r²SCAN is typically 20 to 30% too narrow, by our tests."], "values": {"filled_shells": {"K 3p": {"electrons_per_atom": 6.0, "centre_eV": -14.08, "lower_mark_eV": -14.4, "upper_mark_eV": -13.7}, "Re 5d": {"electrons_per_atom": 5.6, "centre_eV": -3.56, "lower_mark_eV": -6.3, "upper_mark_eV": -1.3}, "C 2p": {"electrons_per_atom": 2.5, "centre_eV": -5.04, "lower_mark_eV": -8.0, "upper_mark_eV": -3.9}, "N 2p": {"electrons_per_atom": 3.6, "centre_eV": -4.49, "lower_mark_eV": -6.0, "upper_mark_eV": -2.6}, "Se 4p": {"electrons_per_atom": 4.4, "centre_eV": -3.22, "lower_mark_eV": -5.8, "upper_mark_eV": -1.1}}, "shares_within_0.3_eV_of_the_valence_band_top_percent": {"Se 4p": 88, "Re 5d": 8, "the rest": 3}, "shares_within_0.3_eV_of_the_conduction_band_bottom_percent": {"Re 5d": 55, "Se 4p": 28, "N 2p": 8, "C 2p": 4, "the rest": 5}, "shares_of_the_highest_filled_state_percent": {"Se 4p": 83, "Re 5d": 12, "C 2p": 1, "the rest": 4}, "shares_of_the_lowest_empty_state_percent": {"Re 5d": 50, "Se 4p": 38, "N 2p": 4, "C 2p": 2, "the rest": 7}}, "structure": {"cell": {"a": 9.74, "b": 13.286, "c": 12.364, "beta": 122.86}, "sites": [["K", "4e", 0.0976, 0.1668, 0.0039], ["K", "4e", 0.2771, 0.5588, 0.3348], ["Re", "4e", 0.3137, 0.5295, 1.0007], ["Re", "4e", 0.3811, 0.5157, 0.8221], ["Re", "4e", 0.4471, 0.1358, 0.481], ["C", "4e", 0.2504, 0.5405, 0.6244], ["C", "4e", 0.3939, 0.2114, 0.9626], ["N", "4e", 0.1749, 0.5563, 0.5138], ["N", "4e", 0.3678, 0.1252, 0.956], ["Se", "4e", 0.0574, 0.5788, 0.9984], ["Se", "4e", 0.1553, 0.09, 0.3106], ["Se", "4e", 0.2565, 0.6745, 0.8482], ["Se", "4e", 0.3823, 0.1159, 0.6528], ["Se", "4e", 0.4884, 0.6453, 0.191]], "relaxed_in": "r²SCAN", "starting_structure": "a calculated one from the Materials Project"}, "ground_state": {"method": "r²SCAN", "program": "our DFT code", "energy_above_hull_meV_per_atom": 4, "magnetic_order": "none"}, "notes_on_the_results": {"notes": ["The highest energy at which K 3p holds most of the states is −13.74 eV, with no empty range between that and the next filled states."]}, "run_times": {"this_property": ["Our DFT code, r²SCAN single point with density of states (56 atoms, 3×3×3 k-mesh, 180-point k-mesh for the density of states): 15 min on 16 vCPUs (Intel Xeon)."]}}